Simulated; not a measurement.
{"formula": "BaSrMg2Si2", "space_group": "P4mm", "property": "lattice thermal conductivity", "of": {"temperature_K": 300}, "method": {"name": "the phonons' Boltzmann equation with three-phonon, four-phonon and isotope scattering but none by electrons, and wave-like tunnelling between branches, on forces from r²SCAN", "program": "The DFT code, phono3py 4.13 and FourPhonon 1.3, with our own scripts for the force constants", "known_error": "In our test of r²SCAN near 300 K on 44 crystals that are bonded in three dimensions, it lay typically 13% above single crystals' measured values and 50% above polycrystals', and one in ten was off by a factor of 2. None of those was a metal or a magnet, or held hydrogen."}, "notes": ["Ba and Sr are ordered here on sites with like surroundings, over which a real sample may mix them at random. The conductivity is the ordered model's. Scattering by disorder is left out, so the disordered alloy's may be several times lower, above all where it mixes unlike masses.", "The conductivity is a mean over directions, for the perfect lattice as it is at 0 K, whether or not that survives to this temperature.", "The force constants were fitted to the forces in 156 randomly displaced supercells, without the long-range forces of Born charges, which need a gap.", "In r²SCAN the crystal has no gap, or one of under 0.1 eV. Heat that electrons carry, which is most of a good metal's, is left out, and so is their scattering of phonons. In our test, InAs, InSb and black phosphorus, whose calculated gaps are under 0.1 eV, came within 13% of their measured conductivities. Cu, TiC and θ-TaN came within 15% of the lattice's part in published calculations that have that scattering, but W was 4 times as high. Al was about 2 to 3.5 times as high as published even without it. TiN, HfN, TaC and NbC, which were checked for their high values, were 4 to 9 times as high as published lattice parts.", "The strongest bonds set the cubic forces' share, which says little of a loosely held atom.", "The carriers' medians are weighted by the heat that each mode carries, and that of the free path needn't be the product of the other two. These medians follow whichever modes still carry the heat, so more scattering can raise them.", "Branches are counted from the lowest at each wavevector.", "The phonons' mesh has 2,025 wavevectors, and a listed mode's share of the heat is that of all its equivalent wavevectors together. The modes nearest Γ also stand for the longer waves that the mesh misses, so their shares, and those of the lowest frequencies, depend on the mesh.", "Tunnelling between branches is in the conductivity, and is left out of the shares of the heat and of the medians.", "An element's sites are numbered in the order in which the structure lists them.", "The heat capacity and the diffusivity too are the vibrations' alone.", "The supercells' electrons are smeared by 0.2 eV, which weakens any anomaly that comes from the Fermi surface.", "Wavevectors q are in the reciprocal axes of the conventional cell."], "structure": {"cell": {"a": 4.596, "c": 7.728}, "sites": [["Ba", "1a", 0, 0, 0], ["Sr", "1b", 0.5, 0.5, 0.3254], ["Mg", "2c", 0.5, 0, 0.6562], ["Si", "1a", 0, 0, 0.4457], ["Si", "1b", 0.5, 0.5, 0.863]], "relaxed_in": "r²SCAN", "starting_structure": "a calculated one from the Open Quantum Materials Database"}, "values": {"conductivity_W_per_m_K": 3.6, "conductivity_by_axis_W_per_m_K": {"a": 4.2, "b": 4.2, "c": 2.4}, "isotopically_pure_conductivity_W_per_m_K": 3.6, "conductivity_in_100_nm_grains_W_per_m_K": 2.3, "conductivity_by_axis_within_one_100_nm_grain_W_per_m_K": {"a": 2.7, "b": 2.7, "c": 1.4}, "frequency_below_which_heat_is_carried_in_100_nm_grains_cm-1": {"50%": 57, "90%": 186}, "percent_of_heat_by_the_lowest_three_branches_in_100_nm_grains": 72, "lattice_thermal_diffusivity_mm2_per_s": 2.5, "isochoric_heat_capacity_MJ_per_m3_K": 1.42, "heat_carriers": {"median_free_path_nm": 50, "median_speed_km_per_s": 2.6, "median_lifetime_ps": 18, "percent_of_heat_capacity_that_carries_half_the_heat": 0.98}, "frequency_below_which_heat_is_carried_cm-1": {"50%": 49, "90%": 155}, "percent_of_heat_by_frequency_cm-1": {"0 to 20": 9, "20 to 40": 25, "40 to 60": 34, "60 to 80": 13, "80 to 100": 6, "100 to 120": 1, "120 to 140": 0, "140 to 160": 1, "160 to 180": 2, "180 to 200": 3, "over 200": 4}, "percent_of_heat_by_branch": {"1": 26, "2": 24, "3": 31, "4": 2, "5": 4, "6": 2, "7 to 18": 11}, "modes_that_carry_the_most_heat": [{"branch": 3, "at": "q = (1/15, 0, 0)", "equivalent_wavevectors": 4, "frequency_cm-1": 24, "speed_km_per_s": 4.9, "lifetime_ps": 72, "percent_of_heat": 4.7}, {"branch": 3, "at": "q = (1/15, 0, 1/9)", "equivalent_wavevectors": 8, "frequency_cm-1": 32, "speed_km_per_s": 4.7, "lifetime_ps": 26, "percent_of_heat": 2.6}, {"branch": 3, "at": "q = (1/15, 1/15, 1/9)", "equivalent_wavevectors": 8, "frequency_cm-1": 40, "speed_km_per_s": 4.6, "lifetime_ps": 29, "percent_of_heat": 2.5}, {"branch": 3, "at": "q = (2/15, 1/15, 1/9)", "equivalent_wavevectors": 16, "frequency_cm-1": 56, "speed_km_per_s": 4.1, "lifetime_ps": 20, "percent_of_heat": 2.3}, {"branch": 2, "at": "q = (1/15, 0, 1/9)", "equivalent_wavevectors": 8, "frequency_cm-1": 21, "speed_km_per_s": 3.0, "lifetime_ps": 49, "percent_of_heat": 2.0}, {"branch": 3, "at": "q = (0, 0, 1/9)", "equivalent_wavevectors": 2, "frequency_cm-1": 19, "speed_km_per_s": 3.9, "lifetime_ps": 99, "percent_of_heat": 2.0}, {"branch": 3, "at": "q = (2/15, 0, 1/9)", "equivalent_wavevectors": 8, "frequency_cm-1": 52, "speed_km_per_s": 4.3, "lifetime_ps": 26, "percent_of_heat": 1.7}, {"branch": 3, "at": "q = (1/15, 1/15, 0)", "equivalent_wavevectors": 4, "frequency_cm-1": 34, "speed_km_per_s": 4.7, "lifetime_ps": 33, "percent_of_heat": 1.7}], "heat_capacity_weighted_anharmonic_linewidth_percent_of_frequency": 1.7, "cubic_forces_at_classical_thermal_displacements_percent_of_harmonic": 18, "four_phonon_percent_of_heat_carrying_phonons_scattering": 4, "tunnelling_percent_of_conductivity": 3}, "ground_state": {"method": "r²SCAN", "program": "dft", "energy_above_hull_meV_per_atom": 9, "magnetic_order": "none"}, "notes_on_the_results": {"notes": ["The conductivity would be 5% higher without four-phonon scattering, and 2% lower in the relaxation-time approximation.", "Our own correction for the longest sound waves, which phono3py's mesh samples poorly, gives 10% of the conductivity.", "The grains' walls are taken to scatter every phonon. The conductivity in grains includes 0.09 W/(m K) of tunnelling, which was calculated again with the walls' scattering added to the modes' widths. The values by axis within one grain include tunnelling.", "By the fitted force constants, the lowest optical mode at Γ is 87 cm⁻¹, moving the atoms mostly perpendicular to c, with 51% of its kinetic energy on Sr and 46% on Ba; and the lowest mode of the waves that double the cell, at Z, is 47 cm⁻¹, moving the atoms mostly perpendicular to c, with 59% of its kinetic energy on Ba, 18% on Si (10% on Si2) and 16% on Mg. A mode can be low because its atoms are heavy, so these shares needn't show which atom is held most loosely.", "A separate calculation of its harmonic spectrum, by frozen waves, found no imaginary mode at its own wavevectors."]}, "run_times": {"this_property": ["Drawing of randomly displaced supercells: 1 s on 4 vCPUs (AMD EPYC).", "r²SCAN single point, 160 runs: from 5 s (18 atoms, 36 k-points) to 58 s (30 atoms, 4×4×4 k-mesh) on 16 vCPUs, summing to 35 min.", "phono3py and FourPhonon, phonon Boltzmann transport with three-phonon scattering and randomly sampled four-phonon processes, after a fit of force constants to given forces (6 atoms, 2,025 three-phonon q-points): 4.0 min on 16 vCPUs (AMD EPYC).", "Together these used 10 vCPU-hours."]}}